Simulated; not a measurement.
{"formula": "SrAgSeF", "space_group": "P4/nmm", "property": "dielectric response", "method": {"name": "r²SCAN perturbation theory, at 0 K", "program": "dft", "known_error": "In our tests against measurements, in r²SCAN, electronic permittivities over 5, in transition metals' compounds, were typically 16% too high (12 crystals), and static ones under 20 in those compounds were 13% off (10, mostly measured at room temperature)."}, "notes": ["The indices and the reflectance, at normal incidence, hold well below the gap and above the vibrations, and the polarisability is by Clausius and Mossotti's relation. A single permittivity is a mean over directions, and the single index and the reflectance follow from the mean electronic permittivity. The principal indices are listed lowest first, and the birefringence is their spread.", "Tensors have x along a and y in the plane of a and b, and a Born tensor is that of the atom at its site's listed position, with a row for each direction of the field.", "The listed frequencies are harmonic, at Γ and transverse, with each degenerate set given once. Stability away from Γ wasn't calculated.", "The remaining notes are on the crystal's structure and ground state.", "r²SCAN puts Cu's and Ag's filled d levels too high, so such a compound's gap is typically 0.6 to 1.1 eV too narrow, and can close."], "caution": "Some of these results are doubtful; see the notes after them.", "values": {"static_permittivity": 15.2, "electronic_permittivity": 5.1, "ionic_permittivity": 10.1, "refractive_index": 2.26, "principal_refractive_indices": [2.08, 2.342, 2.342], "birefringence": 0.262, "reflectance_below_the_gap": 0.149, "electronic_polarisability_Å3_per_formula_unit": 11.1, "static_permittivity_tensor": [[16.8, 0, 0], [0, 16.8, 0], [0, 0, 12.2]], "electronic_permittivity_tensor": [[5.49, 0, 0], [0, 5.49, 0], [0, 0, 4.33]], "born_charges_e": [{"site": "Ag", "mean": 1.0, "tensor": [[1.18, 0, 0], [0, 1.18, 0], [0, 0, 0.63]]}, {"site": "Sr", "mean": 2.85, "tensor": [[2.67, 0, 0], [0, 2.67, 0], [0, 0, 3.22]]}, {"site": "Se", "mean": -2.14, "tensor": [[-2.46, 0, 0], [0, -2.46, 0], [0, 0, -1.52]]}, {"site": "F", "mean": -1.7, "tensor": [[-1.39, 0, 0], [0, -1.39, 0], [0, 0, -2.33]]}], "infrared_active_frequencies_cm-1": [43, 88, 102, 136, 224, 288], "permittivity_that_each_adds": [2.19, 0.55, 4.03, 1.34, 1.3, 0.72], "other_optical_frequencies_cm-1": [66, 79, 111, 135, 144, 178, 228, 285], "highest_polar_longitudinal_frequency_cm-1": 365}, "structure": {"origin_choice": 2, "cell": {"a": 4.159, "c": 9.329}, "sites": [["Ag", "2a", 0.75, 0.25, 0], ["Sr", "2c", 0.25, 0.25, 0.3523], ["Se", "2c", 0.25, 0.25, 0.8025], ["F", "2b", 0.75, 0.25, 0.5]], "relaxed_in": "r²SCAN", "starting_structure": "a calculated one, made by putting other elements into a structure from the Materials Project or the Crystallography Open Database and relaxing it with the learned potential PET-OMat"}, "ground_state": {"method": "r²SCAN", "program": "dft", "energy_above_hull_meV_per_atom": 0, "magnetic_order": "none"}, "notes_on_the_results": {"notes": ["The k-mesh may be coarse for the vibrations. It wasn't refined further, since a small error in their forces would change the static permittivity by under 4%.", "Of the 10.1 that the ions add to the mean permittivity, 4.03 comes from the vibration at 102 cm⁻¹ (kinetic energy 66% Se and 28% Sr), 2.19 from that at 43 cm⁻¹ (62% Ag and 25% Sr) and 1.34 from that at 136 cm⁻¹ (59% Se and 32% Ag). The polar vibrations' mean frequency, weighted by what each adds and taken over inverse squares, is 76 cm⁻¹.", "The lowest optical vibration's kinetic energy is 62% Ag and 25% Sr, and the highest one's 83% F.", "The structure's symmetry forbids piezoelectricity."]}, "run_times": {"this_property": ["r²SCAN DFPT Γ-point phonons, permittivity and Born charges with their ground state (8 atoms, 100 k-points, further k-points of its own for the field's response): 34 s on 16 vCPUs (AMD EPYC)."]}}